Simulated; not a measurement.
{"formula": "La2IrAuZn4", "space_group": "Amm2", "property": "plasma frequency and Fermi velocity", "method": {"name": "r²SCAN", "program": "The DFT code and BoltzTraP2 26.3.1", "known_error": "In our tests on 28 metals, its plasma frequencies missed the measured ones by 13% in the median and were mostly too high, most of all in the magnets Fe and FeSn, at 1.7 and 2.6 times the measured."}, "notes": ["BoltzTraP2 interpolated the bands from 1475 irreducible k-points. The sums over the Fermi surface are at 300 K, without spin–orbit coupling. The plasma frequency is Drude's, unscreened. All electrons are taken to have one mean free path λ, which isn't calculated. Correlations that make electrons heavier are left out."], "values": {"plasma_frequency_eV": 3.47, "rms_fermi_velocity_1e5_m_per_s": 4.31, "resistivity_times_mean_free_path_1e-16_ohm_m2": 18.9, "lowest_plasma_frequency_eV": 2.85, "highest_plasma_frequency_eV": 4.1, "resistivity_times_mean_free_path_along_best_axis_1e-16_ohm_m2": 14.6, "resistivity_times_mean_free_path_along_worst_axis_1e-16_ohm_m2": 23.5}, "structure": {"cell": {"a": 7.248, "b": 4.417, "c": 10.046}, "sites": [["La", "2a", 0, 0, 0], ["La", "2b", 0.5, 0, 0.1491], ["Ir", "2a", 0, 0, 0.2774], ["Au", "2b", 0.5, 0, 0.8585], ["Zn", "4c", 0.185, 0, 0.7106], ["Zn", "4c", 0.3012, 0, 0.4295]], "relaxed_in": "r²SCAN", "starting_structure": "a calculated one from the Open Quantum Materials Database"}, "ground_state": {"method": "r²SCAN", "program": "dft", "energy_above_hull_meV_per_atom": 35, "magnetic_order": "none"}, "notes_on_the_results": {"notes": ["The plasma frequency is 4.10 eV along b, 3.36 along a and 2.85 along c, with a root mean square of 3.47. On their own k-mesh, these sums have 0.50 states per eV and atom at the Fermi level.", "The resistivity times λ is 14.6 × 10⁻¹⁶ Ω m² along b, 21.1 along a and 23.5 along c, with a harmonic mean of 18.9."]}, "run_times": {"this_property": ["r²SCAN single point with band energies (8 atoms, 288 k-points, bands at 102 k-points): 29 s on 4 vCPUs (AMD EPYC).", "r²SCAN single point with band energies, 6 runs (8 atoms, 288 k-points): from 19 s (bands at 228 k-points) to 44 s (bands at 1,475 k-points) on 16 vCPUs (AMD EPYC), summing to 2.7 min.", "BoltzTraP2, band interpolation and Boltzmann transport, 4 runs (8 atoms, 5 bands): from 5 s (102 irreducible k-points) to 19 s (1,475 irreducible k-points) on 4 vCPUs (AMD EPYC), summing to 35 s.", "Together these used 47 vCPU-minutes."]}}